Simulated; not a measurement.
{"formula": "BaAl(BO3)F2", "space_group": "P-62c", "property": "point defect", "of": {"defect": "Si on Al's site"}, "method": {"name": "HSE06 supercell at one k-point, with the atoms held where r²SCAN left them after a search in PBEsol, and corrected for its size", "program": "VASP 6.6.1, with our DFT code for the band gap and the permittivities, and pydefect 0.10.1 for the correction"}, "notes": ["Charges from +1 to −3 were calculated, in a supercell of 64 atoms whose images lie 9.8 Å apart. There, at one mean-value k-point, away from Γ, VASP relaxed 20 defect structures with PBEsol, and then, with r²SCAN, the best at each charge that the defect held. A relaxation stops, often at its first step in the second functional, once it is predicted to gain under 4 meV more in the first or 8 meV in the second, and that gain is counted. One that runs out of steps may have up to 50 meV left. The size correction (after Kumagai and Oba) uses a static permittivity of 8.7 to 9.3 by axis.", "Only the nearest neighbours are listed, so longer bonds may be left out.", "The remaining notes are on the crystal's structure and ground state.", "The gap in r²SCAN is typically 20 to 30% too narrow, by our tests."], "caution": "Some of these results are doubtful; see the notes after them.", "structure": {"cell": {"a": 4.887, "c": 9.372}, "sites": [["Ba", "2a", 0, 0, 0], ["Al", "2c", "1/3", "2/3", 0.25], ["B", "2d", "2/3", "1/3", 0.25], ["O", "6h", 0.3829, 0.0555, 0.25], ["F", "4f", "1/3", "2/3", 0.0538]], "relaxed_in": "r²SCAN", "starting_structure": "a calculated one from the Materials Project"}, "values": {"host_band_gap_eV": 8.3, "stable_charges": null, "transition_levels": [{"charges": "+1/-1", "above_valence_band_eV": 6.42, "below_conduction_band_eV": 1.89}, {"charges": "-1/-3", "above_valence_band_eV": null, "below_conduction_band_eV": null}]}, "ground_state": {"method": "r²SCAN", "program": "our DFT code", "energy_above_hull_meV_per_atom": 0, "magnetic_order": "none"}, "notes_on_the_results": {"notes": ["VASP then ran HSE06 on five of the defect's structures and on the perfect cell, with the atoms held. Those are the states that were stable in r²SCAN or might become so, and the hybrid hasn't tested any other charge. The valence-band top is the perfect cell's highest level, moved by r²SCAN's step from its k-point to the true top, and the gap of 8.3 eV is HSE06's by our DFT code.", "The study in r²SCAN has these doubts. At a charge of −3, but for the move of the conduction-band bottom to HSE06's, electrons are bound hardly more deeply than in the perfect crystal, if at all, and may lie on the host. So that charge isn't counted. Whether a charge more negative than −1 is stable isn't known, since that turns on an energy that this method can't give. The hybrid ran only on its structures, so a level beside a charge of −3 isn't settled here either.", "As the Fermi level rises through the gap, the defect's charge seems to go from +1 to −1, then −3. (+1/−1) lies 6.42 eV above the valence-band top and 1.89 eV below the conduction-band bottom. It takes more than one electron at once (negative U), and there the charge 0 lies 1.05 eV higher. (−1/−3) isn't settled, and came out 7.22 eV above the valence-band top and 1.09 eV below the conduction-band bottom. It takes more than one electron at once, but there the charge −2 lies 0.06 eV higher, so near that a negative U isn't shown.", "Counting from the valence-band top, the study from r²SCAN's energies, in the same gap, has (+1/−1) at 6.44 eV; (−1/−3) at 7.20 eV. Not all of that study's levels are settled.", "At a charge of +1, it has 3 O at 1.66 Å and 2 F at 1.75 Å, where Al had 3 O at 1.79 Å and 2 F at 1.84 Å. At a charge of −1, it has 2 O at 1.71 to 1.75 Å and 1 F at 1.76 Å, where Al had 3 O at 1.79 Å and 2 F at 1.84 Å (of which 1 O is now 2.68 Å away and 1 F is now 2.81 Å away), and one F atom has moved 1.1 Å away from the defect's site. At a charge of −3, it has 2 O at 1.75 to 1.83 Å and 1 B at 2.12 Å, where Al had 3 O at 1.79 Å and 2 F at 1.84 Å (of which 1 O is now 3.13 Å away and 2 F are now 2.73 to 3.11 Å away), and lies 0.5 Å off the site, and 2 O atoms have moved 1.0 to 1.2 Å off their sites.", "HSE06 often makes so wide a gap too narrow, by a few tenths of an eV or, in the widest, by over 2 eV, so levels may lie further from one edge or both than is given, and one just inside the true gap may be missed."], "on_the_method": {"known_error": "Twenty donors' levels were 0.13 eV from measured ones on average, but the eight deeper than 0.1 eV were 0.3 off and the worst 1.2."}}, "run_times": {"this_property": ["Our DFT code, r²SCAN single point (16 atoms, 75 k-points): 14 s on 4 vCPUs (Intel Xeon).", "Our DFT code, HSE06 single point with band energies (16 atoms, 32 k-points, bands at 2 k-points): 30 s on 16 vCPUs (Intel Xeon).", "Our DFT code, r²SCAN single point with band energies (16 atoms, 108 k-points, bands at 4 k-points): 19 s on 4 vCPUs (Intel Xeon).", "Our DFT code, r²SCAN DFPT Γ-point phonons, permittivity and Born charges with their ground state (16 atoms, 75 k-points, further k-points of its own for the field's response): 27 s on 16 vCPUs (AMD EPYC).", "pydefect, finite-size charge corrections, 26 runs: 1 to 4 s each on 4 vCPUs (AMD EPYC), summing to 44 s.", "Its runs, timed or not, include those on the perfect crystal, and the semilocal search for the defect's structures."]}}